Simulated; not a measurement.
{"formula": "SmOF", "space_group": "R-3m", "property": "refractive index and optical absorption", "method": {"name": "r²SCAN by independent particles, moved to HSE06's gap, without excitons, local fields, phonons or spin–orbit coupling", "program": "our DFT code"}, "notes": ["The 4f electrons of Sm are held in the core, so every transition from or to them is missing, and the real crystal can absorb light below these onsets.", "The onsets share the error of HSE06's gap. In our tests on 19 crystals other than halides to which it gave over 6 eV, HSE06 missed the measured gap, mostly an edge of absorption, by 0.65 eV on average, and was usually too narrow.", "Coordinates of k are in the reciprocal axes of the conventional cell.", "The remaining notes are on the crystal's structure and ground state.", "Sm is calculated as trivalent, with its 4f electrons held in the core, so their moment and levels are left out. Its PAW file is pslibrary's, regenerated with an added f projector that was set by agreement with VASP.", "Sm's empty 4f level may really lie below the conduction band, and narrow the gap.", "The gap in r²SCAN is usually too narrow, unless a real 4f level lies inside it."], "structure": {"cell": {"a": 3.898, "c": 19.401}, "sites": [["Sm", "6c", 0, 0, 0.2419], ["O", "6c", 0, 0, 0.1215], ["F", "6c", 0, 0, 0.3697]], "relaxed_in": "r²SCAN", "starting_structure": "a calculated one from the Materials Project"}, "values": {"refractive_index_at_long_wavelengths": 1.8, "electronic_permittivity": 3.24, "refractive_index_at_589_nm": 1.82, "refractive_index_at_589_nm_by_polarisation": {"across c": 1.83, "along c": 1.8}, "birefringence_at_long_wavelengths": 0.029, "birefringence_at_589_nm": 0.031, "abbe_number": 56, "onset_of_direct_absorption_at_1_per_μm_eV": 6.26, "onset_above_band_gap_eV": 0.02, "onset_of_direct_absorption_at_10_per_μm_eV": 7.27, "direct_absorption_at_589_nm_per_μm": 0, "efficiency_of_an_ideal_solar_cell_0.5_μm_thick_by_direct_absorption_percent": 0.0}, "measured": ["Measured on SmOF (phase not stated): refractive index 1.82 (at 589 nm)."], "ground_state": {"method": "r²SCAN", "program": "our DFT code", "energy_above_hull_meV_per_atom": 0, "magnetic_order_without_4f_moments": "none"}, "notes_on_the_results": {"notes": ["Every transition is moved up by 1.10 eV, which makes the least direct gap 6.24 eV, as in HSE06. That is also its band gap.", "The transition across r²SCAN's least direct gap, at a point near k = (0.34, 0.34, 0), is weak: its Kane energy 2|p|²/m is 0.14 eV, as a mean over polarisations (0.00 across c and 0.42 along c). The first transition at that point whose mean Kane energy is 1 eV or more lies 1.29 eV higher.", "Some polarisation reaches 1 per μm at 6.24 eV, and at 6.99 eV all of them do, a spread of 0.75 eV. By axis, it is first reached at 6.99 eV across c and 6.24 eV along c.", "Up to 13 eV, the mean ε₂, smoothed, has peaks of 4.3 at 8.6 eV, 4.3 at 9.7 eV, 5.7 at 11.4 eV and 5.6 at 12.2 eV."], "on_the_method": {"known_error": "We have no test with 4f electrons held in the core, and in our tests on 54 other crystals with direct gaps over 1.2 eV, it missed the refractive index measured below the gap by 3% on average."}}, "run_times": {"this_property": ["Our DFT code, HSE06 single point with band energies (6 atoms, 64 k-points, bands at 3 k-points): 26 s on 16 vCPUs (AMD EPYC).", "Our DFT code, r²SCAN single point with independent-particle optics, 2 runs (6 atoms, 196 k-points): 5 s (1 k-point for the optics, 23 empty bands) and 68 s (29 empty bands) on 4 vCPUs (AMD EPYC).", "Together these used 12 vCPU-minutes."]}}